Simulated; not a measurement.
{"formula": "SrLaMgTaO6", "space_group": "Pc", "property": "point defect", "of": {"defect": "interstitial H"}, "method": {"name": "HSE06 supercell at one k-point, with the atoms held where r²SCAN left them after a search in PBEsol, and corrected for its size", "program": "VASP 6.6.1, with our DFT code for the band gap and the permittivities, and pydefect 0.10.1 for the correction", "known_error": "Hydrogen's levels were 0.09 eV from measured ones on average in eight semiconductors, though in wide gaps it came out deep where a shallow state is also seen."}, "notes": ["Charges from +1 to −1 were calculated, in a supercell of 80 atoms whose images lie 11.3 Å apart. There, at one mean-value k-point, away from Γ, VASP relaxed eleven defect structures with PBEsol, and then, with r²SCAN, the best at each charge that the defect held. A relaxation stops, often at its first step in the second functional, once it is predicted to gain under 4 meV more in the first or 8 meV in the second, and that gain is counted. One that runs out of steps may have up to 50 meV left. The size correction (after Kumagai and Oba) uses a static permittivity of 23 to 25 by axis.", "Only its likeliest places were calculated, so a lower one may have been missed. Only the nearest neighbours are listed, so longer bonds may be left out.", "In such a compound of Ta, HSE06's gap may be too wide as well as too narrow, and the levels' depths err with it.", "The remaining notes are on the crystal's structure and ground state.", "In a wide-gap oxide of Ti, V, Nb, Ta, Mo or W, the gap in r²SCAN is typically 0 to 15% below the measured edge of absorption, by our tests."], "caution": "Some of these results are doubtful; see the notes after them.", "structure": {"cell": {"a": 5.629, "b": 5.666, "c": 9.751, "beta": 125.24}, "sites": [["Sr", "2a", 0, 0.2248, 0], ["La", "2a", 0.4856, 0.2854, 0.4982], ["Mg", "2a", 0.2448, 0.248, 0.7501], ["Ta", "2a", 0.7448, 0.247, 0.2497], ["O", "2a", 0.0004, 0.4804, 0.7882], ["O", "2a", 0.068, 0.0427, 0.2914], ["O", "2a", 0.4407, 0.4652, 0.2169], ["O", "2a", 0.5013, 0.0345, 0.7092], ["O", "2a", 0.5651, 0.2691, 0.0067], ["O", "2a", 0.9074, 0.2355, 0.4943]], "relaxed_in": "r²SCAN", "starting_structure": "a calculated one from the Materials Project"}, "values": {"host_band_gap_eV": 5.8, "stable_charges": [1, -1], "transition_levels": [{"charges": "+1/-1", "above_valence_band_eV": 4.12, "below_conduction_band_eV": 1.68}]}, "ground_state": {"method": "r²SCAN", "program": "our DFT code", "energy_above_hull_meV_per_atom": 0, "magnetic_order": "none"}, "notes_on_the_results": {"notes": ["VASP then ran HSE06 on four of the defect's structures and on the perfect cell, with the atoms held. Those are the states that were stable in r²SCAN or might become so, and the hybrid hasn't tested any other charge. The valence-band top is the perfect cell's highest level, moved by r²SCAN's step from its k-point to the true top, and the gap of 5.8 eV is HSE06's by our DFT code. These values leave out spin–orbit coupling, which narrows the ground state's gap by 0.04 eV.", "As the Fermi level rises through the gap, the defect's charge goes from +1 to −1. (+1/−1) lies 4.12 eV above the valence-band top and 1.68 eV below the conduction-band bottom. It takes more than one electron at once (negative U), and there the charge 0 lies 1.05 eV higher.", "Counting from the valence-band top, the study from r²SCAN's energies, in the same gap, has (+1/−1) at 4.04 eV.", "At a charge of +1, it has 1 O at 0.98 Å. At a charge of −1, it has 1 Ta at 1.79 Å, 2 O at 2.07 to 2.10 Å and 1 La at 2.13 Å.", "Much of the conduction-band bottom lies on La, whose 4f levels r²SCAN misplaces, so the defect's levels are less sure than usual."]}, "run_times": {"this_property": ["Our DFT code, r²SCAN single point (20 atoms, 36 k-points): 13 s on 4 vCPUs (Intel Xeon).", "Our DFT code, HSE06 single point with band energies (20 atoms, 24 k-points, bands at 2 k-points): 91 s on 16 vCPUs (AMD EPYC).", "Our DFT code, r²SCAN single point with band energies (20 atoms, 80 k-points, bands at 4 k-points): 25 s on 4 vCPUs (Intel Xeon).", "Our DFT code, r²SCAN DFPT Γ-point phonons, permittivity and Born charges with their ground state (20 atoms, 36 k-points, further k-points of its own for the field's response): 65 s on 16 vCPUs (AMD EPYC).", "pydefect, finite-size charge corrections, 20 runs: 2 to 3 s each on 4 vCPUs, summing to 41 s.", "Its runs, timed or not, include those on the perfect crystal, and the semilocal search for the defect's structures."]}}